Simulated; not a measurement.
{"formula": "Ba2Ca2SbAsO", "space_group": "I4mm", "property": "band gap", "method": {"name": "HSE06, without phonons or spin–orbit coupling, but for the values that name the coupling", "program": "dft"}, "notes": ["The change that spin–orbit coupling makes to the gap is from HSE06 made self-consistent with it.", "In our tests on 16 gaps under 4 eV, HSE06 with the coupling was 0.2 eV narrower than measured on average, and it can be 1 eV narrower in an ionic crystal.", "Coordinates of k are in the reciprocal axes of the conventional cell."], "structure": {"cell": {"a": 4.783, "c": 17.33}, "sites": [["Ba", "2a", 0, 0, 0], ["Ba", "2a", 0, 0, 0.3365], ["Ca", "4b", 0, 0.5, 0.1602], ["Sb", "2a", 0, 0, 0.7908], ["As", "2a", 0, 0, 0.5398], ["O", "2a", 0, 0, 0.1581]], "relaxed_in": "r²SCAN+rVV10", "starting_structure": "a calculated one from the Open Quantum Materials Database"}, "values": {"band_gap_eV": 0.98, "gap_type": "direct", "valence_top_at": "zone-boundary point k = (0, 0, 1)", "conduction_bottom_at": "zone-boundary point k = (0, 0, 1)", "least_direct_gap_eV": 0.98, "band_gap_with_spin_orbit_eV": 0.79, "least_direct_gap_with_spin_orbit_eV": 0.79}, "ground_state": {"method": "r²SCAN+rVV10", "program": "dft", "energy_above_hull_meV_per_atom": 8, "band_gap_eV": 0.7, "band_gap_with_spin_orbit_eV": 0.53, "magnetic_order": "none"}, "notes_on_the_results": {"on_the_method": {"known_error": "In our tests on 27 semiconductors to which it gave under 1 eV, HSE06 missed the measured gap by 0.2 eV on average."}}, "run_times": {"this_property": ["HSE06 single point (7 atoms, 72 k-points): 18 s on 16 vCPUs (AMD EPYC).", "HSE06 single point with band energies (7 atoms, 25 k-points, bands at 1 k-point): 19 s on 16 vCPUs (AMD EPYC).", "HSE06+SOC single point with band energies (7 atoms, 25 k-points, bands at 1 k-point): 80 s on 16 vCPUs (AMD EPYC).", "Together these used 31 vCPU-minutes."]}}